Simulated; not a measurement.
{"formula": "ZnS", "space_group": "P6_3mc", "property": "orbital make-up of the electronic states", "method": {"name": "r²SCAN, with Löwdin's projections of the states", "program": "our DFT code", "known_error": "In our tests on 61 crystals, our DFT code and VASP agreed within 0.05 eV on a centre and 1 point on a share nine times in ten, but another choice of orbitals often changes a share by 10 to 60% of itself, and typically moves a centre by 0.1 eV, or by 0.3 for an early metal's d and 0.7 for a metal's p."}, "notes": ["Our DFT code projects the states on free atoms' orbitals, made orthogonal by Löwdin's method, and our own script averages over energy, so counts and shares are approximate.", "A shell's centre is the mean energy of the middle 80% of its filled states, over all its element's atoms, and its marks are the means around their 10% and 90% points. Its count includes its share of the bonds, so a formally empty shell has one too.", "In our tests against measurement (in arXiv:1505.05245 and arXiv:2007.11150), r²SCAN put the d states of Zn and Cd 1.6 to 3.2 eV too high.", "Energies are from the valence-band top, and states are counted down to −17 eV. A shell may have gaps between its marks, so its centre is a mean and needn't be a level. Weight in a distant band can pull a mark far out, and the centre too.", "The shares of the highest filled and the lowest empty state are means over any states that are degenerate with them. Those within 0.3 eV can differ, since a flatter band nearby can outweigh that state.", "The remaining notes are on the crystal's structure and ground state.", "The gap in r²SCAN is typically 20 to 30% too narrow, by our tests."], "caution": "Some of these results are doubtful; see the notes after them.", "structure": {"cell": {"a": 3.811, "c": 31.137}, "sites": [["Zn", "2a", 0, 0, 0], ["Zn", "2a", 0, 0, 0.2002], ["Zn", "2b", "1/3", "2/3", 0.1001], ["Zn", "2b", "1/3", "2/3", 0.4001], ["Zn", "2b", "1/3", "2/3", 0.8001], ["S", "2a", 0, 0, 0.0749], ["S", "2a", 0, 0, 0.2751], ["S", "2b", "1/3", "2/3", 0.1752], ["S", "2b", "1/3", "2/3", 0.475], ["S", "2b", "1/3", "2/3", 0.8751]], "relaxed_in": "r²SCAN", "starting_structure": "a measured one from the Crystallography Open Database"}, "values": {"filled_shells": {"Zn 3d": {"electrons_per_atom": 10.0, "centre_eV": -6.13, "lower_mark_eV": -6.5, "upper_mark_eV": -5.2}, "S 3p": {"electrons_per_atom": 5.2, "centre_eV": -2.62, "lower_mark_eV": -5.8, "upper_mark_eV": -0.8}}, "shares_within_0.3_eV_of_the_valence_band_top_percent": {"S 3p": 88, "Zn 3d": 10, "the rest": 2}, "shares_within_0.3_eV_of_the_conduction_band_bottom_percent": {"S 3p": 5, "the rest": 95}, "shares_of_the_highest_filled_state_percent": {"S 3p": 89, "Zn 3d": 10, "the rest": 1}, "shares_of_the_lowest_empty_state_percent": {"the rest": 100}}, "ground_state": {"method": "r²SCAN", "program": "our DFT code", "energy_above_hull_meV_per_atom": 0, "magnetic_order": "none"}, "notes_on_the_results": {"notes": ["The rest of the states lies in shells that aren't named, such as most elements' outer s, or in no orbital, as between the atoms. At the conduction-band bottom it is so large that the named shells are a poor description. Most metals' empty p shells aren't projected on, so their neighbours' counts and shares take in part of that weight."]}, "run_times": {"this_property": ["Our DFT code, r²SCAN single point with density of states (20 atoms, 192 k-points, 867-point k-mesh for the density of states): 41 s on 16 vCPUs (AMD EPYC)."]}}